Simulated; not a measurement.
{"formula": "Ga2CrS4", "space_group": "P-1", "property": "electronic permittivity and Born charges", "method": {"name": "HSE06 perturbation theory, with the ions held, on the structure from r²SCAN+rVV10, in its magnetic order", "program": "dft", "known_error": "In our tests of HSE06 on 15 magnetic insulators, beside four in which it gave no value or didn't finish, the electronic permittivity was typically 6% from the measured one, and no crystal's mean error was much over 10%, except in two compounds of Eu, whose values were 20 and 51% too high, but no tested crystal was made of layers or chains."}, "notes": ["The indices and the reflectance, at normal incidence, hold well below the gap and above the vibrations, and the polarisability is by Clausius and Mossotti's relation. A single permittivity is a mean over directions, and the single index and the reflectance follow from the mean electronic permittivity. The principal indices are listed lowest first, and the birefringence is their spread.", "Tensors have x along a and y in the plane of a and b, and a Born tensor is that of the atom at its site's listed position, with a row for each direction of the field. An element's sites are numbered in the structure's order.", "The structure's stability wasn't tested in HSE06.", "The remaining notes are on the crystal's structure and ground state.", "The crystal's structure is within 0.1 Å of space group C2/m.", "r²SCAN+rVV10 can choose the wrong magnetic order, or give one to a crystal that really has none."], "caution": "Some of these results are doubtful; see the notes after them.", "values": {"electronic_permittivity": 6.22, "refractive_index": 2.49, "principal_refractive_indices": [2.318, 2.457, 2.695], "birefringence": 0.378, "reflectance_below_the_gap": 0.183, "electronic_polarisability_Å3_per_formula_unit": 21.3, "electronic_permittivity_tensor": [[6.04, 0.05, 0], [0.05, 6.86, -0.78], [0, -0.78, 5.78]], "born_charges_e": [{"site": "Ga", "mean": 2.52, "tensor": [[2.7, 0.01, 0], [0.03, 2.77, 0.12], [-0.02, -0.06, 2.08]]}, {"site": "Cr", "mean": 1.62, "tensor": [[2.19, 0.05, -0.05], [0.08, 1.6, -0.26], [-0.07, 0.17, 1.06]]}, {"site": "S1", "mean": -1.99, "tensor": [[-2.3, -0.02, 0.01], [-0.03, -2.54, 0.13], [0.02, 0.13, -1.13]]}, {"site": "S2", "mean": -1.33, "tensor": [[-1.49, -0.02, 0.02], [-0.04, -1.03, -0.11], [0.03, -0.16, -1.48]]}]}, "structure": {"cell": {"a": 3.61, "b": 3.656, "c": 12.233, "alpha": 93.98, "beta": 90.06, "gamma": 119.01}, "sites": [["Ga", "2i", 0.3655, 0.73, 0.7122], ["Cr", "1a", 0, 0, 0], ["S", "2i", 0.3135, 0.6326, 0.3703], ["S", "2i", 0.3378, 0.6689, 0.8912]], "relaxed_in": "r²SCAN+rVV10", "starting_structure": "a calculated one from the Materials Project"}, "ground_state": {"method": "r²SCAN+rVV10", "program": "dft", "energy_above_hull_meV_per_atom": 62, "magnetic_order": "antiferromagnetic", "kind_of_order_is_decided_in_this_method": false}, "notes_on_the_results": {"notes": ["Those differ slightly, which adds to the error of any difference between the runs, and can by itself fail a check.", "The field's first k-mesh was too coarse, so HSE06's response is from a finer one.", "Light that passes straight through the layers has indices of 2.457 and 2.599, which differ by 0.143.", "Where the gap without exact exchange is narrow or closed, as it is here, HSE06's electronic permittivity can be far off.", "The remaining notes are on the crystal's structure and ground state.", "The crystal's relaxation began in space group P-3m1 with 7 atoms in the primitive cell, and didn't keep that symmetry.", "Learned potentials relaxed some other structures of this formula and put them higher, and DFT didn't calculate them, so one may still be lower.", "The magnetic order is undecided, since the states that were compared may fill their orbitals differently.", "Calculated moments can open a gap as narrow as this crystal's in one that is really a metal, as r²SCAN's do in TaSe₂, though a real gap may also be wider."]}, "run_times": {"this_property": ["HSE06 single point (14 atoms, 30 k-points, spin-polarised): 41 s on 16 vCPUs (AMD EPYC).", "HSE06 DFPT permittivity and Born charges with their ground state (14 atoms, 30 k-points, spin-polarised): 36 min on 32 vCPUs (AMD EPYC).", "PBEsol+U single point, 4 runs (14 atoms, spin-polarised): from 9 s (24 k-points, light settings) to 14 s (36 k-points) on 4 vCPUs (AMD EPYC), summing to 47 s.", "PBEsol+U single point (14 atoms, 150 k-points, spin-polarised): 16 s on 16 vCPUs (AMD EPYC).", "PBEsol+U search for the lowest filling of the orbitals, 2 runs (14 atoms, 8 k-points, spin-polarised, light settings): 7 to 14 s each on 4 vCPUs (AMD EPYC).", "PBEsol+U single point with band energies, 4 runs (14 atoms, 150 k-points, spin-polarised): from 12 s (bands at 15 k-points) to 35 s (bands at 257 k-points) on 16 vCPUs (AMD EPYC), summing to 83 s.", "HSE06 DFPT permittivity and Born charges with their ground state (14 atoms, 150 k-points, further k-points of its own for the field's response, spin-polarised): 50 min on 32 vCPUs (AMD EPYC).", "Together these used 46 vCPU-hours."]}}